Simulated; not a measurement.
{"formula": "MoO3", "space_group": "Pnma", "property": "relaxed structure and ground state", "method": {"name": "r²SCAN+D3", "program": "dft", "in_general": "The crystal is relaxed with density functional theory in a plane-wave PAW code, using r²SCAN+D3, with spin. That is r²SCAN, a meta-GGA functional, with the D3(BJ) correction for dispersion forces. DFT starts from a learned potential's guess (PET-MAD or PET-OMat) where that lies near the starting structure, and from the starting structure too where the guess goes far. A few collinear magnetic orders are tried wherever a moment survives, and the relaxation keeps the starting symmetry unless such an order lowers it. All this is at 0 K, for perfectly ordered crystals, without zero-point energy, spin–orbit coupling or a Hubbard U. D3 adds an attraction between pairs of atoms, whose strength goes by their elements and their numbers of neighbours. It is used with Becke–Johnson damping and without its three-body term. D4 has one, but its pair terms differ too, since they depend on charges and have other fitted numbers. In the binding between layers, chains or molecules, that difference outweighed the triples in about half of 38 crystals that we compared. For some elements the pairs' strength can change abruptly with the number of neighbours, which put steps of up to 75 meV per atom in the energies of their measured crystals as we scaled the cells. Such steps turned up with Cr, Mn, Fe, Co, Ni, Ge, Mo, Tc, Ru, Pd, In, Sn, W, Re, Tl and Pb, though seldom with some of them."}, "notes": ["The dispersion term of r²SCAN+D3 can change abruptly with an atom's number of neighbours. As we scaled measured crystals' cells, this put steps of up to 13 meV per atom in the energies of some with Mo. We didn't check this crystal or its elements' references for such a step. One could make its cell and energy wrong."], "caution": "Some of these results are doubtful; see the notes after them.", "values": {"volume_Å3_per_atom": 12.54, "density_g_per_cm3": 4.77, "formation_energy_eV_per_atom": -2.037, "band_gap_eV": 2.34, "least_direct_gap_eV": 3.23, "magnetic_order": "none"}, "structure": {"cell": {"a": 13.953, "b": 3.675, "c": 3.912}, "sites": [["Mo", "4c", 0.104, 0.25, 0.0777], ["O", "4c", 0.0884, 0.25, 0.5196], ["O", "4c", 0.2229, 0.25, 0.0339], ["O", "4c", 0.4345, 0.25, 0.4998]], "relaxed_in": "r²SCAN+D3", "starting_structure": "a measured one from the Crystallography Open Database", "before_relaxation": {"space_group": "Pnma", "cell": {"a": 13.86, "b": 3.697, "c": 3.962}, "sites": [["Mo", "4c", 0.1013, 0.25, 0.085], ["O", "4c", 0.0881, 0.25, 0.5211], ["O", "4c", 0.2212, 0.25, 0.0348], ["O", "4c", 0.4361, 0.25, 0.5019]]}}, "measured": ["Measured at an unlisted temperature: a = 13.860 Å, b = 3.697 Å and c = 3.962 Å (Sitepu, Powder Diffraction, 2009; COD 9014987). The relaxed volume is 1.2% smaller. In the measured cell, the relaxed fractional coordinates put every atom within 0.05 Å of its measured place."], "notes_on_the_results": {"notes": ["Relaxed MoO₃: space group Pnma, 16 atoms in the primitive cell, 12.54 Å³ per atom, 4.77 g/cm³", "Neighbours: Mo has 6 O (4 at 1.67 to 1.94 and 2 at 2.19 to 2.38 Å) [MoO₆ octahedron, uneven bonds, angles 73 to 105°]. O1 has 2 Mo at 1.74 and 2.19 Å (167° apart). O2 has 1 Mo at 1.67 Å. O3 has 3 Mo (2 at 1.94 and 1 at 2.38 Å, the nearest two 143° apart). The shortest Mo–Mo distance is 3.49 Å.", "The strongest bonds, judged by their lengths, form layers, and the shortest contact between those is O–O at 2.79 Å.", "Formation energy: −2.037 eV per atom, from bcc Mo (space group Im-3m) and O₂ molecules.", "D3's coefficients for Mo aren't steady in this crystal. As its lengths go from 85% to 102%, their change moves D3's energy by 19.6 meV per atom, by the program s-dftd3. In our tests of HSE06+D3, crystals in which it moved by over 8 meV per atom typically came out 2% larger in volume than in r²SCAN+rVV10, and others 3% smaller. So this cell and its energy may be false.", "Magnetism: no moments survive from a start with parallel spins.", "Band gap (r²SCAN+D3): 2.34 eV, indirect, from the zone-boundary point k = (0, 0.5, 0.5) to Γ. The least direct gap is 3.23 eV, at Γ. Here k is in the reciprocal axes of the conventional cell."], "on_the_method": {"caveats": ["D3's coefficients for Mo aren't steady in this crystal. As its lengths go from 85% to 102%, their change moves D3's energy by 19.6 meV per atom, by the program s-dftd3. In our tests of HSE06+D3, crystals in which it moved by over 8 meV per atom typically came out 2% larger in volume than in r²SCAN+rVV10, and others 3% smaller. So this cell and its energy may be false.", "D3's coefficients change steeply with this crystal's size, which may have given it a false cell, energy, modulus or magnetic order."]}}, "run_times": {"this_calculation": ["r²SCAN+D3 single point (16 atoms, 50 k-points, spin-polarised): 37 s on 4 vCPUs (Intel Xeon).", "r²SCAN+D3 relaxation (16 atoms, 50 k-points, 14 steps): 1.9 min on 4 vCPUs (AMD EPYC).", "r²SCAN+D3 relaxation (16 atoms, 196 k-points, 2 steps): 6 s on 16 vCPUs (AMD EPYC).", "r²SCAN+D3 single point with band energies (16 atoms, 50 k-points, bands at 67 k-points): 6 s on 16 vCPUs (AMD EPYC).", "r²SCAN+D3 single point with band energies (16 atoms, 50 k-points, bands at 8 k-points): 7 s on 4 vCPUs (AMD EPYC).", "s-dftd3, D3 dispersion energies at several volumes (16 atoms): 1 s on 4 vCPUs (AMD EPYC).", "Together these used 14 vCPU-minutes."]}}